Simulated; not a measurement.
{"formula": "Sr2Mn2SnO8", "space_group": "C2/m", "property": "surface energy and band edges", "of": {"face": "(3 1 -1)", "termination": "2 O, with Mn at 0.30 Å beneath it as cut"}, "method": {"name": "r²SCAN+U (U = 1.7 eV on Mn) on a slab, with HSE06 for the band edges that are marked so", "program": "dft", "known_error": "Magnets with a gap are untested, and on ten faces of other crystals ionisation energies were on average 0.8 eV too low in r²SCAN and 0.4 eV off in HSE06, and up to 1.7 and 1.1 too low. No slab in those tests had a U."}, "notes": ["The slab was started in the crystal's magnetic order, and no other was tried at the face.", "The band edges are the crystal's own, and leave out the face's states in the gap.", "The moments are sizes, for each element's outermost atoms, however deep those lie. Each is within a sphere whose radius is about 0.4 of its atom's shortest bond, so a change in that bond at the face changes the value by that alone.", "The cut breaks 7.1 Sr–O (2.43 to 2.60 Å), 3.5 Mn–O (2.04 Å) and 3.5 Sn–O (2.06 Å) bonds per nm², for the two new faces together.", "With a U, the d or f electrons at a face may have several states, and no other was sought.", "The slab is bare and stoichiometric. A learned potential (PET-OMat) chose its cut and starting positions, from which r²SCAN+U relaxed it, with its middle held. A reconstruction may have been missed.", "The values leave out spin–orbit coupling.", "The remaining notes are on the crystal's structure and ground state.", "In our tests on oxides, the gap in r²SCAN with a U missed measured ones by 0.5 eV on average, and was about as often too wide as too narrow.", "r²SCAN+U can choose the wrong magnetic order, or give one to a crystal that really has none."], "values": {"surface_energy_J_per_m2": 0.85, "ionisation_energy_eV": 5.84, "electron_affinity_eV": 3.75, "ionisation_energy_hse06_eV": 6.67, "electron_affinity_hse06_eV": 3.34, "gap_at_face_eV": 1.7, "filled_surface_states_above_valence_top_eV": 0.38, "tensile_surface_stress_averaged_over_directions_N_per_m": 0.7, "outer_atoms_move_out_from_slab_middle_A": {"O": -0.08}, "moment_within_spheres_of_topmost_atoms_μB": {"Mn": 2.5}, "their_moment_within_spheres_in_the_crystal_μB": {"Mn": 2.63}}, "structure": {"cell": {"a": 11.716, "b": 5.927, "c": 5.321, "beta": 109.77}, "sites": [["Sr", "4i", 0.2775, 0, 0.3213], ["Mn", "4g", 0, 0.2605, 0], ["Sn", "2c", 0, 0, 0.5], ["O", "4i", 0.0936, 0, 0.9122], ["O", "4i", 0.405, 0, 0.0445], ["O", "8j", 0.0973, 0.2323, 0.368]], "relaxed_in": "r²SCAN+U (U = 1.7 eV on Mn)", "starting_structure": "a calculated one from the Open Quantum Materials Database", "slab": {"atoms": 156, "thickness_A": 18.5, "surface_cell": {"a": 10.68, "b": 10.65, "gamma": 96.6}}}, "ground_state": {"method": "r²SCAN+U", "program": "dft", "energy_above_hull_meV_per_atom": 53, "magnetic_order": "antiferromagnetic"}, "run_times": {"this_property": ["The learned potential PET-OMat, first guess at the structure, which DFT may not use (26 atoms): 12 s on 4 vCPUs (Intel Xeon).", "The learned potential PET-OMat, screening and relaxations of candidate slabs, 4 runs: from 87 s (at most 96 atoms, 1 face) to 9.6 min (at most 200 atoms, 7 faces) on 16 vCPUs (AMD EPYC), summing to 17 min.", "r²SCAN+U relaxation in a fixed cell, 6 runs (spin-polarised, cell with vacuum): from 49 s (52 atoms, 6 k-points, 4 steps) to 3.7 min (156 atoms, 4 k-points, 5 steps) on 16 vCPUs (AMD EPYC), summing to 10 min.", "r²SCAN+U single point, 12 runs (spin-polarised): from 13 s (26 atoms, 40 k-points) to 2.7 min (156 atoms, 4 k-points, cell with vacuum) on 16 vCPUs (AMD EPYC), summing to 11 min.", "r²SCAN+U single point with band energies, 3 runs (spin-polarised, cell with vacuum): from 2.1 min (78 atoms, 8 k-points, bands at 18 k-points) to 6.8 min (156 atoms, 4 k-points, bands at 14 k-points) on 16 vCPUs (AMD EPYC), summing to 12 min.", "r²SCAN+U single point with band energies (26 atoms, 24 k-points, bands at 1 k-point, spin-polarised): 21 s on 4 vCPUs (AMD EPYC).", "HSE06 single point with band energies (26 atoms, 24 k-points, bands at 7 k-points, spin-polarised): 54 s on 16 vCPUs (AMD EPYC).", "HSE06 single point, 3 runs (spin-polarised, cell with vacuum): from 2.2 min (52 atoms, 4 k-points) to 12 min (104 atoms, 4 k-points) on 16 vCPUs (AMD EPYC), summing to 19 min.", "Together these used 19 vCPU-hours.", "These runs were for 3 cuts of its faces together."]}}